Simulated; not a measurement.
{"formula": "S", "space_group": "P3_221", "property": "effective masses", "method": {"name": "r²SCAN+rVV10 without spin–orbit coupling or phonons, as the bare bands' conductivity masses, averaged over each edge's carriers at 300 K", "program": "The DFT code and BoltzTraP2 26.3.1", "known_error": "In our tests against HSE06 with spin–orbit coupling, r²SCAN's mean masses were 8% off for the electrons of 12 semiconductors and 13% off for the holes of nine, which were mostly too light."}, "notes": ["A carrier's mass is the harmonic mean over directions.", "The distance to the next band is the least at one k-point, among the states within 0.1 eV of the edge.", "Coordinates of k are in the reciprocal axes of the conventional cell.", "The remaining notes are on the crystal's structure and ground state.", "Another structure of this formula, a measured one (COD 9011362) in space group Fddd, made of separate S₈ molecules, lies 23 meV per atom below the crystal.", "The gap in r²SCAN+rVV10 is typically 20 to 30% too narrow, by our tests."], "structure": {"cell": {"a": 7.526, "c": 4.369}, "sites": [["S", "3a", 0.1132, 0, "2/3"], ["S", "6c", 0.2341, 0.6889, 0.0955]], "relaxed_in": "r²SCAN+rVV10", "starting_structure": "a calculated one from the Materials Project"}, "values": {"electron_mass_mₑ": 0.76, "electron_masses_by_direction_mₑ": {"in the ab plane": 1.6, "along c": 0.37}, "electron_density_of_states_mass_mₑ": 2.0, "effective_density_of_conduction_states_at_300_K_per_cm3": 7.2e+19, "conduction_bottom_at": "L", "distance_to_the_next_conduction_band_eV": 0.24, "hole_mass_mₑ": 1.7, "hole_masses_by_direction_mₑ": {"in the ab plane": 3.2, "along c": 0.86}, "hole_density_of_states_mass_mₑ": 3.0, "effective_density_of_valence_states_at_300_K_per_cm3": 1.3e+20, "valence_top_at": "near k = (0, 0, 0.33)", "distance_to_the_next_valence_band_eV": 0.25}, "ground_state": {"method": "r²SCAN+rVV10", "program": "dft", "energy_above_hull_meV_per_atom": 23, "magnetic_order": "none"}, "run_times": {"this_property": ["r²SCAN+rVV10 single point with band energies (9 atoms, 45 k-points, bands at 37 k-points): 20 s on 4 vCPUs (Intel Xeon).", "r²SCAN+rVV10 single point with band energies, 5 runs (9 atoms, 45 k-points): from 6 s (bands at 178 k-points) to 21 s (bands at 320 k-points) on 16 vCPUs, summing to 60 s.", "BoltzTraP2, band interpolation and Boltzmann transport (9 atoms, 6 bands, 621 irreducible k-points): 23 s on 4 vCPUs (AMD EPYC).", "Together these used 19 vCPU-minutes."]}}